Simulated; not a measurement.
{"formula": "Ba2CaBi2", "space_group": "Cmc2_1", "property": "point defect", "of": {"defect": "Bi vacancy", "site": ["Bi", "4a", 0, 0.1762, 0.7428]}, "method": {"name": "HSE06 supercell at one k-point, with the atoms held where r²SCAN+rVV10 left them after a search in PBEsol, and corrected for its size", "program": "VASP 6.6.1, with our DFT code for the band gap and the permittivities, and pydefect 0.10.1 for the correction", "known_error": "Seven anion vacancies' levels were 0.5 eV from measured ones on average."}, "notes": ["Charges from +3 to −1 were calculated, in a supercell of 50 atoms whose images lie 13.2 Å apart. There, at one mean-value k-point, away from Γ, VASP relaxed 14 defect structures with PBEsol, and then, with r²SCAN+rVV10, the best at each charge that the defect held. A relaxation stops, often at its first step in the second functional, once it is predicted to gain under 4 meV more in the first or 8 meV in the second, and that gain is counted. One that runs out of steps may have up to 50 meV left. The size correction (after Kumagai and Oba) uses a static permittivity of 14.4 to 15.3 by axis. Of two sites it is on the one that is lowest at a charge of +3, by 0.17 eV in PBEsol. Its other charges were started only there, and on another site its levels may differ.", "The remaining notes are on the crystal's structure and ground state.", "Without spin–orbit coupling, the gap in r²SCAN+rVV10 of a compound of Pb, Bi or Po can be far wider than the real one, as it is in PbTe and Bi₂Te₃.", "With spin–orbit coupling a gap in r²SCAN+rVV10 is usually too narrow, so it needn't be nearer the real one than the gap without."], "values": {"host_band_gap_eV": 1.36, "stable_charges": [2, 1, 0], "transition_levels": [{"charges": "+2/+1", "above_valence_band_eV": 0.49, "below_conduction_band_eV": 0.87}, {"charges": "+1/0", "above_valence_band_eV": 1.31, "below_conduction_band_eV": 0.05}]}, "structure": {"cell": {"a": 5.169, "b": 19.292, "c": 8.694}, "sites": [["Ba", "4a", 0, 0.0361, 0], ["Ba", "4a", 0, 0.2018, 0.3338], ["Ca", "4a", 0, 0.404, 0.1521], ["Bi", "4a", 0, 0.1762, 0.7428], ["Bi", "4a", 0, 0.438, 0.7903]], "relaxed_in": "r²SCAN+rVV10", "starting_structure": "a calculated one from the Alexandria database"}, "ground_state": {"method": "r²SCAN+rVV10", "program": "our DFT code", "energy_above_hull_meV_per_atom": 1, "magnetic_order": "none"}, "notes_on_the_results": {"notes": ["VASP then ran HSE06 on four of the defect's structures and on the perfect cell, with the atoms held. Those are the states that were stable in r²SCAN or might become so, and the hybrid hasn't tested any other charge. The valence-band top is the perfect cell's highest level, moved by r²SCAN's step from its k-point to the true top, and the gap of 1.4 eV is HSE06's by our DFT code. These values leave out spin–orbit coupling, which narrows the ground state's gap by 0.37 eV.", "As the Fermi level rises through the gap, the defect's charge goes from +2 to +1, then 0. (+2/+1) lies 0.49 eV above the valence-band top and 0.87 eV below the conduction-band bottom. (+1/0) lies 1.31 eV above the valence-band top and 0.05 eV below the conduction-band bottom. No negative state was found to be stable in the gap.", "Counting from the valence-band top, the study from r²SCAN+rVV10's energies, in the same gap, has (+2/+1) at 0.52 eV; (+1/0) at 1.17 eV.", "At a charge of +2, with one unpaired electron and 60% of the atoms' spin on one Ba, two Ca and four Bi, its 2 nearest Ca (at first 3.11 Å away) move about 0.05 Å inwards, and its 4 nearest Ba (at first 3.51 to 3.59 Å away) move by 0.1 to 0.8 Å outwards. At a charge of +1, its 2 nearest Ca (at first 3.11 Å away) move about 0.2 Å inwards, and its 4 nearest Ba (at first 3.51 to 3.59 Å away) move by up to 0.5 Å outwards. At a charge of 0, with one unpaired electron and 53% of the atoms' spin on two Ba and one Ca, its 2 nearest Ca (at first 3.11 Å away) move about 0.25 Å inwards, and its 4 nearest Ba (at first 3.51 to 3.59 Å away) move by up to 0.2 Å outwards and 0.1 Å inwards."]}, "run_times": {"this_property": ["Our DFT code, r²SCAN single point, 2 runs (10 atoms): 14 s (24 k-points) and 33 s (120 k-points) on 4 vCPUs (AMD EPYC).", "Our DFT code, r²SCAN single point with band energies, 2 runs (10 atoms, 24 k-points): 16 s (bands at 8 k-points) and 36 s (bands at 49 k-points) on 4 vCPUs (AMD EPYC).", "Our DFT code, HSE06 single point with band energies (10 atoms, 48 k-points, bands at 1 k-point): 1.8 min on 32 vCPUs (AMD EPYC).", "Our DFT code, r²SCAN single point with band energies (10 atoms, 48 k-points, bands at 4 k-points): 19 s on 4 vCPUs (AMD EPYC).", "Our DFT code, r²SCAN DFPT Γ-point phonons, permittivity and Born charges with their ground state (10 atoms, 48 k-points, 324-point k-mesh for the density and further k-points of its own for the field's response): 2.6 min on 16 vCPUs (AMD EPYC).", "pydefect, finite-size charge corrections, 18 runs: 2 to 3 s each on 4 vCPUs (AMD EPYC), summing to 38 s.", "Its runs, timed or not, include those on the perfect crystal, and the semilocal search for the defect's structures."]}}